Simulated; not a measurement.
{"formula": "V2Re", "space_group": "I4/mmm", "property": "relaxed structure and formation energy", "method": {"name": "r²SCAN", "program": "our DFT code", "known_error": "On alloys and other crystals with few anions or none in our tests, it missed measured formation enthalpies by 0.05 eV per atom and volumes by 1.5% on average. Its competing phases and elements may have used any of our builds. Put on one zero, their energies agreed within 0.13 meV per atom in nine of ten, but about one magnetic run in fifty ended in another state."}, "notes": ["A learned potential took the relaxation's first steps, and DFT finished it. No distortion of lower symmetry was looked for, except any that an order of spins or orbitals brings, so the crystal may be unstable against one.", "The values with spin–orbit coupling rest on a further run, with no atom moved. All the others leave it out. In our tests on six compounds, our DFT code and VASP differed by 0.01 eV per atom on average in the coupling's effect on the formation energy.", "The hull is built from a list of measured and predicted phases of these elements, in the same method. Most of those were relaxed by a learned potential and then loosely by DFT, which in a few left the potential's cell as it was.", "In our tests the cohesive energies of 22 transition metals missed by 0.4 eV per atom on average, and a compound carries its elements' errors in proportion.", "The states at the Fermi level are averaged over about 0.1 eV.", "The formation energy is relative to bcc V and hcp Re.", "Our list of phases has no other structure of this formula, so none was compared."], "structure": {"cell": {"a": 3.003, "c": 9.017}, "sites": [["V", "4e", 0, 0, 0.3339], ["Re", "2a", 0, 0, 0]], "relaxed_in": "r²SCAN", "before_relaxation": {"source": "a calculated one from the Open Quantum Materials Database", "space_group": "I4/mmm", "cell": {"a": 3.005, "c": 9.02}, "sites": [["V", "4e", 0, 0, 0.3332], ["Re", "2a", 0, 0, 0]]}}, "values": {"formation_energy_eV_per_atom": -0.393, "energy_above_hull_meV_per_atom": 0, "cohesive_energy_eV_per_atom": 6.02, "band_gap_eV": 0.0, "states_at_fermi_level_per_eV_per_atom": 0.44, "unenhanced_sommerfeld_coefficient_mJ_per_K2_per_mol_of_atoms": 1.03, "density_g_per_cm3": 11.77, "volume_Å3_per_atom": 13.55, "magnetic_order": "none", "formation_energy_with_spin_orbit_eV_per_atom": -0.377, "band_gap_with_spin_orbit_eV": 0.0, "states_at_fermi_level_with_spin_orbit_per_eV_per_atom": 0.44, "dimensions_of_bonding": 3, "is_polar": false, "nearest_neighbours_Å": {"V–Re": 2.6}, "neighbours": {"V": "5 Re (4 at 2.60 and 1 at 3.01 Å) and 9 V (4 at 2.61, 1 at 2.99 and 4 at 3.00 Å)", "Re": "10 V (8 at 2.60 and 2 at 3.01 Å) and 4 Re at 3.00 Å"}, "lowest_mixture_of_other_formulas": [{"formula": "V5Re3", "space_group": "P4/mmm", "share_of_atoms": 0.533, "formation_energy_eV_per_atom": -0.415, "structure_is_from": "OQMD"}, {"formula": "V5Re2", "space_group": "C2/m", "share_of_atoms": 0.467, "formation_energy_eV_per_atom": -0.346, "structure_is_by_analogy": true}], "energy_above_that_mixture_meV_per_atom": -10}, "notes_on_the_results": {"notes": ["The relaxed crystal is itself among the listed phases, one from OQMD.", "No lower state came from starting with parallel or opposed spins."]}, "run_times": {"relaxation_and_ground_state": ["The learned potential PET-OMat, first guess at the structure, which DFT may not use (3 atoms): 14 s on 4 vCPUs (AMD EPYC).", "Our DFT code, r²SCAN single point, 9 runs: from 6 s (3 atoms, 800 k-points, light settings) to 19 s (6 atoms, 400 k-points, spin-polarised, light settings) on 4 vCPUs (Intel Xeon), summing to 1.8 min.", "Our DFT code, r²SCAN relaxation (3 atoms, 864 k-points, 6 steps): 14 s on 4 vCPUs (Intel Xeon).", "Our DFT code, r²SCAN relaxation (3 atoms, 6,561 k-points, 5 steps): 10 s on 16 vCPUs (Intel Xeon).", "Our DFT code, r²SCAN single point with band energies (3 atoms, 972 k-points, bands at 549 k-points): 13 s on 4 vCPUs (Intel Xeon).", "Our DFT code, r²SCAN single point with density of states (3 atoms, 4,000 k-points): 19 s on 4 vCPUs (Intel Xeon).", "Our DFT code, r²SCAN+SOC single point with density of states (3 atoms, 4,000 k-points): 22 s on 16 vCPUs (Intel Xeon).", "Together these used 20 vCPU-minutes."]}}